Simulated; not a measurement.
{"formula": "Li2SnGeSe4", "space_group": "Cm", "property": "refractive index and optical absorption", "method": {"name": "r²SCAN+rVV10 by independent particles, moved to HSE06's gap, without excitons, local fields, phonons or spin–orbit coupling", "program": "dft", "known_error": "In our tests on 54 crystals with direct gaps over 1.2 eV, it missed the refractive index measured below the gap by 3% on average, while Abbe numbers were about a quarter too high, and absorption near the edge was often only half the measured."}, "notes": ["The onsets share the error of HSE06's gap. In our tests on 150 semiconductors to which it gave 1 to 4 eV, HSE06 missed the measured gap by 0.3 eV on average, and was up to about 1 eV too narrow in ionic ones.", "Coordinates of k are in the reciprocal axes of the conventional cell.", "The remaining notes are on the crystal's structure and ground state.", "The gap in r²SCAN+rVV10 is typically 20 to 30% too narrow, by our tests."], "caution": "Some of these results are doubtful; see the notes after them.", "structure": {"cell": {"a": 8.382, "b": 9.648, "c": 6.224, "beta": 129.66}, "sites": [["Li", "4b", 0, 0.2472, 0], ["Sn", "2a", 0.0498, 0, 0.5441], ["Ge", "2a", 0.4848, 0, 0.4731], ["Se", "2a", 0.1339, 0, 0.0564], ["Se", "2a", 0.4811, 0, 0.8512], ["Se", "4b", 0.154, 0.2975, 0.5051]], "relaxed_in": "r²SCAN+rVV10", "starting_structure": "a calculated one from the Open Quantum Materials Database"}, "values": {"refractive_index_at_long_wavelengths": 2.79, "electronic_permittivity": 7.78, "refractive_index_at_589_nm": 3.32, "refractive_index_at_589_nm_by_polarisation": {"at 63° from c": 3.0, "at 24° from a": 3.17, "along b": 3.75}, "birefringence_at_long_wavelengths": 0.295, "birefringence_at_589_nm": 0.751, "abbe_number": null, "onset_of_direct_absorption_at_1_per_μm_eV": 2.27, "onset_above_band_gap_eV": 0.17, "onset_of_direct_absorption_at_10_per_μm_eV": 2.43, "direct_absorption_at_589_nm_per_μm": 0, "efficiency_of_an_ideal_solar_cell_0.5_μm_thick_by_direct_absorption_percent": 15.5}, "ground_state": {"method": "r²SCAN+rVV10", "program": "dft", "energy_above_hull_meV_per_atom": 14, "magnetic_order": "none"}, "notes_on_the_results": {"notes": ["Every transition is moved up by 0.41 eV, which makes the least direct gap 2.27 eV, as in HSE06. The band gap in HSE06 is 2.09 eV, and without phonons nothing is absorbed between the two.", "The transition across r²SCAN+rVV10's least direct gap, at a point near k = (1, 0.3, −0.5), is allowed: its Kane energy 2|p|²/m is 1.50 eV, as a mean over polarisations.", "Some polarisation reaches 1 per μm at 2.27 eV, and at 2.39 eV all of them do, a spread of 0.13 eV. The first polarisation lies along b and the last perpendicular to the bc plane, 90° apart.", "Up to 9 eV, the mean ε₂, smoothed by 0.1 eV, has peaks of 10 at 4.2 eV and 8.3 at 6.2 eV.", "The mean index rises by 0.4230 from 656 to 486 nm, for an Abbe number of 5.5, which doesn't count, since the crystal absorbs at or near those wavelengths.", "Sunlight (AM1.5G) offers 12.6 mA/cm² above the band gap of 2.09 eV, of which a film 500 nm thick on a mirror, with no reflection at its front, absorbs 9.5 by direct transitions. With only the radiative loss of a perfect absorber with that gap, a film's efficiency would be 15.5%.", "Spin–orbit coupling, which is left out, narrows the least direct gap by 0.16 eV, and may move the onsets by as much."]}, "run_times": {"this_property": ["HSE06 single point with band energies (8 atoms, 60 k-points, bands at 10 k-points): 37 s on 16 vCPUs (AMD EPYC).", "r²SCAN+rVV10 single point with independent-particle optics (8 atoms, 90 k-points, 86 bands, k·p interpolation between the k-points): 42 s on 4 vCPUs (AMD EPYC).", "r²SCAN+rVV10 single point with independent-particle optics (8 atoms, 90 k-points, 1 k-point for the optics, 15 empty bands): 27 s on 4 vCPUs (AMD EPYC).", "Together these used 14 vCPU-minutes."]}}